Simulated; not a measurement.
{"series": "Rh(cod)(Cp)* + O* → Rh(cyclo[CH2CH2CHCHCH2CHCHCH])(Cp)* + OH* (cod is 1,5-cyclooctadiene, C8H12) (Cp is cyclopentadienyl, C5H5) on Rh(211)", "what_changes": "the layer that covers the face", "about": "These values are gathered from the members' own records, and the series may have further members that aren't given here. A pair of members is compared in the methods that have both. The methods disagree on it if two put it in opposite orders, each by more than any stated margin, and it's otherwise too close to tell if one is within that margin. Signs are counted likewise. A percentage is null where the mean size is within the margin. Agreement between methods doesn't show that they're right.", "quantities": [{"quantity": "the top above the reactants, in eV", "methods_and_checks": ["Plane-wave PAW DFT. rev-vdW-DF2 made the structures and vibrations, from starts that learned potentials proposed, and r²SCAN+rVV10, optB88-vdW and RPBE are single points on those structures. optB88-vdW is close kin to rev-vdW-DF2, so their agreement shows little. RPBE has no dispersion, so it binds large fragments too weakly, to the slab and to each other. A star marks what is adsorbed. Energies are electronic, with no zero-point energy unless they say so. PET-MAD ran with D3 dispersion. A covered cell keeps its whole layer, and no barrier to getting through that is counted. Against 15 barriers of small molecules on Ru, Rh, Ir and NiAl, derived from measurements (three are those of functionals that match molecular beams, one of them RPBE), the mean absolute error was 0.41 eV (46% of the mean size) in rev-vdW-DF2, 0.50 (55%) in r²SCAN+rVV10, 0.35 (39%) in optB88-vdW and 0.16 (18%) in RPBE. On average rev-vdW-DF2 put the 7 from the gas 0.56 eV (77%) too low, the 5 splittings on the surface 0.29 eV (31%) too low and the 3 recombinations 0.28 eV (22%) too high. In rev-vdW-DF2, 29 differences between them of over 0.2 eV (0.87 on average) were 58% off, and 86% had the right sign. So rev-vdW-DF2 missed our pass mark (0.2 eV and 25%, with differences under 50% off and 85% right in sign). RPBE met it. Trends between faces are barely tested. No measured case had a halogen, a precursor or a large ligand, or was on Mo or a silicide. That check is of clean faces. Among spectators only two values were checked, water's binding among O on Ru and CO's barrier to burning among O on Rh (with 0.44 of a layer, against the measured 0.5), and the mean absolute error was 0.18 eV (20% of the mean size) in rev-vdW-DF2, 0.33 (37%) in r²SCAN+rVV10, 0.18 (21%) in optB88-vdW and 0.27 (30%) in RPBE. These are too few for a pass."], "members": [{"member": "none", "rev-vdW-DF2": 1.24, "r²SCAN+rVV10": 1.27, "optB88-vdW": 1.31, "RPBE": 1.34}, {"member": "O*, 14 in the cell, or 7.9 a nm²", "note": "Its own record lists doubts. ", "rev-vdW-DF2": 1.07, "optB88-vdW": 0.93}]}]}